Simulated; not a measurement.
{"series": "Ions by the loss of H from GaH₃₋ₙClₙ, in the gas", "what_changes": "the number of H ligands that Cl replaces, n", "about": "These values are gathered from the members' own records, and the series may have further members that aren't given here. A pair of members is compared in the methods that have both. The methods disagree on it if two put it in opposite orders, each by more than any stated margin, and it's otherwise too close to tell if one is within that margin. Signs are counted likewise. A percentage is null where the mean size is within the margin. Agreement between methods doesn't show that they're right.", "quantities": [{"quantity": "the threshold at 0 K of dissociative attachment, with the electron on what is lost, in eV", "methods_and_checks": ["A threshold is the least energy that an electron has to bring for the parts at rest, with no barrier or resonance calculated, and a negative one means that the step gives out energy. Single points in PySCF, in a triple-zeta basis with diffuse functions (quadruple zeta for CCSD(T)), on ωB97X-D3(BJ) structures, with a shared spin–orbit shift and, unless the value is vertical, zero-point energy. A member may never have been made. Each ion has the lowest form that any start reached. Other isomers weren't searched for, and may lie lower. Thresholds of attachment aren't checked against measurements."], "members": [{"member": "e⁻ + GaH3 → GaH2 + H⁻", "ωB97M-V": 2.64, "PBE0-D3(BJ)": 2.69, "r²SCAN-D4": 2.63, "B2GP-PLYP-D3(BJ)": 2.85, "CCSD(T)": 2.72}, {"member": "e⁻ + GaH2Cl → GaHCl + H⁻", "ωB97M-V": 2.54, "PBE0-D3(BJ)": 2.59, "r²SCAN-D4": 2.52, "B2GP-PLYP-D3(BJ)": 2.74, "CCSD(T)": 2.63}, {"member": "e⁻ + GaHCl2 → GaCl2 + H⁻", "ωB97M-V": 2.51, "PBE0-D3(BJ)": 2.55, "r²SCAN-D4": 2.49, "B2GP-PLYP-D3(BJ)": 2.7, "CCSD(T)": 2.61}], "agreement": {"margin": 0.05, "all methods": {"on_each_member's_sign": {"agree": 3, "disagree": 0}, "on_each_pair's_order": {"agree": 2, "disagree": 0, "too_close_to_tell": 1}}, "PBE0-D3(BJ) against ωB97M-V": {"on_each_member's_sign": {"agree": 3, "disagree": 0}, "on_each_pair's_order": {"agree": 2, "disagree": 0, "too_close_to_tell": 1}, "mean_difference": 0.0467, "mean_absolute_difference_as_percent_of_the_mean_size": 1.8, "mean_absolute_difference_in_changes_between_members_as_percent_of_their_mean_size": 7.7}, "r²SCAN-D4 against ωB97M-V": {"on_each_member's_sign": {"agree": 3, "disagree": 0}, "on_each_pair's_order": {"agree": 2, "disagree": 0, "too_close_to_tell": 1}, "mean_difference": -0.0167, "mean_absolute_difference_as_percent_of_the_mean_size": 0.7, "mean_absolute_difference_in_changes_between_members_as_percent_of_their_mean_size": 7.7}, "B2GP-PLYP-D3(BJ) against ωB97M-V": {"on_each_member's_sign": {"agree": 3, "disagree": 0}, "on_each_pair's_order": {"agree": 2, "disagree": 0, "too_close_to_tell": 1}, "mean_difference": 0.2, "mean_absolute_difference_as_percent_of_the_mean_size": 7.8, "mean_absolute_difference_in_changes_between_members_as_percent_of_their_mean_size": 15.4}, "CCSD(T) against ωB97M-V": {"on_each_member's_sign": {"agree": 3, "disagree": 0}, "on_each_pair's_order": {"agree": 2, "disagree": 0, "too_close_to_tell": 1}, "mean_difference": 0.09, "mean_absolute_difference_as_percent_of_the_mean_size": 3.5, "mean_absolute_difference_in_changes_between_members_as_percent_of_their_mean_size": 15.4}}}, {"quantity": "the threshold at 0 K of dissociative ionisation, in eV", "methods_and_checks": ["A threshold is the least energy that an electron has to bring for the parts at rest, with no barrier or resonance calculated, and a negative one means that the step gives out energy. Single points in PySCF, in a triple-zeta basis with diffuse functions (quadruple zeta for CCSD(T)), on ωB97X-D3(BJ) structures, with a shared spin–orbit shift and, unless the value is vertical, zero-point energy. A member may never have been made. Each ion has the lowest form that any start reached. Other isomers weren't searched for, and may lie lower. The check that follows covers only the members that are marked as within it. On 16 measured thresholds of dissociative ionisation (of halomethanes, three hydrides and three carbonyls), ωB97M-V is off by a mean of 0.25 eV (2.1%), which passes the limit of 3% that was set beforehand, as do its trends."], "members": [{"member": "e⁻ + GaH3 → GaH2⁺ + H + 2 e⁻", "ωB97M-V": 10.36, "PBE0-D3(BJ)": 10.32, "r²SCAN-D4": 10.47, "B2GP-PLYP-D3(BJ)": 10.31, "CCSD(T)": 10.44}, {"member": "e⁻ + GaH2Cl → GaHCl⁺ + H + 2 e⁻", "ωB97M-V": 10.81, "PBE0-D3(BJ)": 10.74, "r²SCAN-D4": 10.87, "B2GP-PLYP-D3(BJ)": 10.74, "CCSD(T)": 10.88}, {"member": "e⁻ + GaHCl2 → GaCl2⁺ + H + 2 e⁻", "ωB97M-V": 11.4, "PBE0-D3(BJ)": 11.31, "r²SCAN-D4": 11.44, "B2GP-PLYP-D3(BJ)": 11.31, "CCSD(T)": 11.45}], "agreement": {"margin": 0.05, "all methods": {"on_each_member's_sign": {"agree": 3, "disagree": 0}, "on_each_pair's_order": {"agree": 3, "disagree": 0}}, "PBE0-D3(BJ) against ωB97M-V": {"on_each_member's_sign": {"agree": 3, "disagree": 0}, "on_each_pair's_order": {"agree": 3, "disagree": 0}, "mean_difference": -0.0667, "mean_absolute_difference_as_percent_of_the_mean_size": 0.6, "mean_absolute_difference_in_changes_between_members_as_percent_of_their_mean_size": 4.8}, "r²SCAN-D4 against ωB97M-V": {"on_each_member's_sign": {"agree": 3, "disagree": 0}, "on_each_pair's_order": {"agree": 3, "disagree": 0}, "mean_difference": 0.07, "mean_absolute_difference_as_percent_of_the_mean_size": 0.6, "mean_absolute_difference_in_changes_between_members_as_percent_of_their_mean_size": 6.7}, "B2GP-PLYP-D3(BJ) against ωB97M-V": {"on_each_member's_sign": {"agree": 3, "disagree": 0}, "on_each_pair's_order": {"agree": 3, "disagree": 0}, "mean_difference": -0.07, "mean_absolute_difference_as_percent_of_the_mean_size": 0.6, "mean_absolute_difference_in_changes_between_members_as_percent_of_their_mean_size": 3.8}, "CCSD(T) against ωB97M-V": {"on_each_member's_sign": {"agree": 3, "disagree": 0}, "on_each_pair's_order": {"agree": 3, "disagree": 0}, "mean_difference": 0.0667, "mean_absolute_difference_as_percent_of_the_mean_size": 0.6, "mean_absolute_difference_in_changes_between_members_as_percent_of_their_mean_size": 2.9}}}, {"quantity": "the threshold at 0 K of dissociative attachment, with the electron on what remains, in eV", "methods_and_checks": ["A threshold is the least energy that an electron has to bring for the parts at rest, with no barrier or resonance calculated, and a negative one means that the step gives out energy. Single points in PySCF, in a triple-zeta basis with diffuse functions (quadruple zeta for CCSD(T)), on ωB97X-D3(BJ) structures, with a shared spin–orbit shift and, unless the value is vertical, zero-point energy. A member may never have been made. Each ion has the lowest form that any start reached. Other isomers weren't searched for, and may lie lower. Thresholds of attachment aren't checked against measurements."], "members": [{"member": "e⁻ + GaH3 → GaH2⁻ + H", "ωB97M-V": 2.22, "PBE0-D3(BJ)": 2.16, "r²SCAN-D4": 2.21, "B2GP-PLYP-D3(BJ)": 2.28, "CCSD(T)": 2.25}, {"member": "e⁻ + GaH2Cl → GaHCl⁻ + H", "ωB97M-V": 1.31, "PBE0-D3(BJ)": 1.29, "r²SCAN-D4": 1.36, "B2GP-PLYP-D3(BJ)": 1.35, "CCSD(T)": 1.37}, {"member": "e⁻ + GaHCl2 → GaCl2⁻ + H", "ωB97M-V": 0.16, "PBE0-D3(BJ)": 0.16, "r²SCAN-D4": 0.23, "B2GP-PLYP-D3(BJ)": 0.18, "CCSD(T)": 0.23}], "agreement": {"margin": 0.05, "all methods": {"on_each_member's_sign": {"agree": 3, "disagree": 0}, "on_each_pair's_order": {"agree": 3, "disagree": 0}}, "PBE0-D3(BJ) against ωB97M-V": {"on_each_member's_sign": {"agree": 3, "disagree": 0}, "on_each_pair's_order": {"agree": 3, "disagree": 0}, "mean_difference": -0.0267, "mean_absolute_difference_as_percent_of_the_mean_size": 2.2, "mean_absolute_difference_in_changes_between_members_as_percent_of_their_mean_size": 2.9}, "r²SCAN-D4 against ωB97M-V": {"on_each_member's_sign": {"agree": 3, "disagree": 0}, "on_each_pair's_order": {"agree": 3, "disagree": 0}, "mean_difference": 0.0367, "mean_absolute_difference_as_percent_of_the_mean_size": 3.5, "mean_absolute_difference_in_changes_between_members_as_percent_of_their_mean_size": 3.9}, "B2GP-PLYP-D3(BJ) against ωB97M-V": {"on_each_member's_sign": {"agree": 3, "disagree": 0}, "on_each_pair's_order": {"agree": 3, "disagree": 0}, "mean_difference": 0.04, "mean_absolute_difference_as_percent_of_the_mean_size": 3.3, "mean_absolute_difference_in_changes_between_members_as_percent_of_their_mean_size": 1.9}, "CCSD(T) against ωB97M-V": {"on_each_member's_sign": {"agree": 3, "disagree": 0}, "on_each_pair's_order": {"agree": 3, "disagree": 0}, "mean_difference": 0.0533, "mean_absolute_difference_as_percent_of_the_mean_size": 4.3, "mean_absolute_difference_in_changes_between_members_as_percent_of_their_mean_size": 1.9}}}]}